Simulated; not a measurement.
{"formula": "Hf2Nb2Ru", "space_group": "I4/mmm", "property": "optical response and colour of a metal", "method": {"name": "r²SCAN", "program": "dft", "known_error": "In our tests on 21 metals, its reflectance near 633 nm missed the measured one by 4 percentage points in the median, but by 19 to 28 in copper, TiN and AuAl₂, and in an earlier test by 38 in VN."}, "notes": ["The spectrum is that of independent particles, without local fields or spin–orbit coupling. The free electrons' damping isn't calculated, but taken as 0.1 eV. The transitions between bands are smeared by 0.1 eV, and their lifetimes, which would smooth peaks and dips, are left out.", "A reflectance is a flat surface's at normal incidence, and the colour is that of its mirror reflection in daylight. They and ε are means over polarisations. The film is free-standing and has that mean ε, and the sunlight is AM1.5G. The sphere is far smaller than the wavelength, and a value for a range is a mean over photon energy.", "The lowest plasmon is taken as the first energy at which ε₁ rises through zero with an ε₂ under 2, or under 5 if that zero is sharp. The strongest peak of energy loss can lie far higher. Over 8 eV ε₁ often grazes zero, so the plasmon can be many eV wide, and another zero could have counted. Its energy hasn't been tested against measurement."], "structure": {"cell": {"a": 3.295, "c": 16.795}, "sites": [["Hf", "4e", 0, 0, 0.4054], ["Nb", "4e", 0, 0, 0.2059], ["Ru", "2a", 0, 0, 0]], "relaxed_in": "r²SCAN", "starting_structure": "a calculated one from the Alexandria database"}, "values": {"unscreened_plasma_energy_of_free_electrons_eV": 4.91, "least_unscreened_plasma_energy_over_polarisations_eV": 2.69, "polarisation_of_plasmon_and_onset": "across c", "lowest_plasmon_eV": 14.69, "interband_onset_eV": null, "reflectance_percent": {"450 nm": 55, "550 nm": 56, "633 nm": 56, "650 nm": 56}, "permittivity_at_633_nm": {"ε1": 1.0, "ε2": 24}, "interband_ε2": {"0.5 eV": 88, "0.75 eV": 45, "1 eV": 42, "1.25 eV": 32, "1.5 eV": 22, "2 eV": 23, "3 eV": 18, "5 eV": 15}, "colour_CIELAB": {"L*": 79, "a*": 0, "b*": 0, "C*": 0}, "sunlight_absorbed_by_an_opaque_piece_percent": 38, "daylight_through_a_10_nm_film_percent": 19, "width_of_hyperbolic_range_eV": 0.0, "absorption_of_a_small_sphere_in_water_um2_per_um3": {"400 to 700 nm": 12, "700 to 1350 nm": 4.9}, "mean_interband_ε2_from_800_to_2500_nm": 41}, "ground_state": {"method": "r²SCAN", "program": "dft", "energy_above_hull_meV_per_atom": 33, "magnetic_order": "none"}, "notes_on_the_results": {"notes": ["The free electrons' plasma energy is 4.91 eV (5.7 across c and 2.7 along c). The plasmon is given for light polarised across c, where the crystal conducts best. That polarisation's ε₁ first rises through zero at 1.60 eV, but with an ε₂ of 24 that is too damped to count as a plasmon. The lowest zero that is sharp, or has little loss, is the plasmon at 14.69 eV.", "For light polarised across c, the ε₂ of the transitions between bands is already over 1 at 0.3 eV, the lowest energy that is looked at, so no onset is given. A clear window, in which it stays under 1 just above the plasmon, is looked for only where the plasmon lies under 5 eV.", "At 633 nm, by axis, ε is −1.3 + 24i across c and 5.6 + 23i along c. Depending on the polarisation, it reflects 58% across c and 53% along c, a contrast of 5 points.", "The absorption of a small sphere of it in water has no strong, clear peak between 0.5 and 5 eV, but rises to 37 μm² per μm³ by 5 eV. The sphere's plasmon needs ε₁ near −3.5 and a small ε₂.", "From 2.53 eV to 3.68 eV, ε₁ is negative for one polarisation and positive for another, and that is the widest of several such stretches. But to count as hyperbolic it has to be larger in size than ε₂ in both, and no such range is 0.05 eV wide. Within that stretch it comes nearest at 3.44 eV, where ε is −2.7 + 14i across c and 2.7 + 18i along c."]}, "run_times": {"this_property": ["r²SCAN single point with independent-particle optics (5 atoms, 675 k-points, 101 bands, k·p interpolation between the k-points): 49 s on 4 vCPUs (Intel Xeon)."]}}